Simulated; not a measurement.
{"fragment": "CH3", "formula": "CH3", "covered_by": "O*, 14 in the cell, or 13.8 a nm²", "face": "Ru(0001)", "about": "Part of a network of reactions for the thermal atomic layer deposition of Ru on itself. The slab was cut from the crystal at rev-vdW-DF2's lattice (a = 2.711, c = 4.276 Å), and is 6.4 Å thick, with its lowest 50% of atoms held. In rev-vdW-DF2's tests of this slab with Cl, CO and an adatom, a finer k-mesh than the energies' moved an energy of adsorption by up to 0.01 eV (0.5%), a wider cell (where the site was the same) by 0.01 eV (0.6%), and more held layers by 0.07 eV (3.3%), where the percentages are of those energies' mean size.", "method": "Plane-wave PAW DFT in our DFT code. rev-vdW-DF2 made the structures and vibrations, from starts that learned potentials proposed, and r²SCAN+rVV10, optB88-vdW and RPBE are single points on those structures. optB88-vdW is close kin to rev-vdW-DF2, so their agreement shows little. RPBE has no dispersion, so it binds large fragments too weakly, to the slab and to each other. A star marks what is adsorbed. Energies are electronic, with no zero-point energy unless they say so. PET-MAD ran with D3 dispersion. The slab is Ru64, with its lowest 32 atoms held, in a cell of 1.02 nm² by 22.5 Å, with a dipole correction. Its k-mesh is 2×2 shifted for structures and 3×3 shifted for energies, which are extrapolated from a Gaussian smearing of 0.2 eV. Each energy had a search for lower electronic states. rev-vdW-DF2's also tested for a magnet, and the other methods have spin only where it found one. In a bond or a structure the slab's atoms are marked (s) and the layer's (l), and z is from the slab's highest atom under the layer alone. Atoms count as bonded within 1.22 times the sum of their covalent radii plus 0.1 Å, and hollows of different stacking aren't told apart. Wavenumbers are with the slab held still, so by the reduced mass the stretch of a bond to one of its atoms is too low, by up to about half where that atom is much the lighter. The layer is held still too, so the stretch of a heavy atom's bond to one of its light atoms can be several times too low. The layer's copies are spectators, and whatever the equation names is added to them. Every structure has that same count, which stay whole on the slab but are arranged anew, and its energy is taken against the layer alone, as its own search arranged it, which needn't be the lowest way. What is added can squeeze the spectators into the rest of a small cell, which can cost more than on a wide face at this coverage. Only a metal atom that is added, bare or in a complex, may bond to spectators, and not if one of its ligands is their like. Any other bond to one counts as another species, and so as another step. Whether such a layer would form, or last at a process's temperature, isn't tested here.", "the_layer_alone_in_rev-vdW-DF2": {"copies_by_their_bonds": {"O to 3 Ru": 14}}, "known_errors": ["Against 9 binding energies of H, O and small molecules on Ru, Rh and Ir, derived from measurements, the mean absolute error was 0.33 eV (29% of the mean size) in rev-vdW-DF2, 0.49 (43%) in r²SCAN+rVV10, 0.33 (29%) in optB88-vdW and 0.29 (25%) in RPBE. In rev-vdW-DF2, all of them were too strong. RPBE's error is mostly that of NH₃ and two alkanes, which it binds too weakly or not at all. In rev-vdW-DF2, 7 differences between them of over 0.2 eV (0.61 on average) were 25% off, and 100% had the right sign. So rev-vdW-DF2 missed our pass mark (0.2 eV and 25%, with differences under 50% off and 85% right in sign). Trends between faces are barely tested. No measured case had a halogen, a precursor or a large ligand, or was on Mo or a compound.", "That check is of clean faces. Among spectators only two values were checked, water's binding among O on Ru and CO's barrier to burning among O on Rh (with 0.44 of a layer, against the measured 0.5), and the mean absolute error was 0.18 eV (20% of the mean size) in rev-vdW-DF2, 0.33 (37%) in r²SCAN+rVV10, 0.18 (21%) in optB88-vdW and 0.27 (30%) in RPBE. These are too few for a pass.", "A lower arrangement may exist. A fragment that is no step's reactant has seldom had such a start.", "Of 161 random states and tops on covered faces, a search twice as long from another seed found one lower by over 0.1 eV for 29 (18%), by 1.12 eV at most, and only a higher one for 25. It found one for 1 of the 2 that had none.", "In 14 random cases with no spin in the narrower cells, VASP's r²SCAN+rVV10 gave the saddles' heights over their two ends within 0.008 eV of this program's on average (1.0% of their mean size), and 0.04 eV at worst."], "search": "The learned potential PET-MAD relaxed 56 starts, and then 32 changes to the lowest. Some were set aside, as it bonded to a spectator (10 starts); two spectators came within bonding distance (2 starts). Another learned potential relaxed the lowest again. DFT relaxed 3 of the proposed structures.", "reaction": "CH3(g) → CH3*", "its_energy_eV": {"covered": {"rev-vdW-DF2": -1.1, "r²SCAN+rVV10": -1.05, "optB88-vdW": -1.08, "RPBE": -0.29, "range": "0.81 eV, 92% of their mean size (0.05 eV without RPBE)", "signs": "agree"}, "clean": {"rev-vdW-DF2": -2.48, "r²SCAN+rVV10": -2.46, "optB88-vdW": -2.33, "RPBE": -1.78}}, "rise_from_the_clean_face_eV": {"rev-vdW-DF2": 1.39, "r²SCAN+rVV10": 1.42, "optB88-vdW": 1.26, "RPBE": 1.49, "range": "0.23 eV, 17% of their mean size (0.16 eV without RPBE)", "signs": "agree"}, "in_rev-vdW-DF2": {"bonded": "C to 1 Ru", "bonded_on_the_clean_face": "C to 3 Ru", "bonds_to_the_slab_Å": {"C1–Ru(s)": [2.2]}, "own_bonds_Å": {"C1–H2": 1.1, "C1–H3": 1.1, "C1–H4": 1.09}, "bader_charge_e": -0.01, "bader_charges_e": {"C1": -0.17, "H2": 0.04, "H3": 0.04, "H4": 0.07}, "work_function_eV": {"the_layer_alone": 6.62, "with_it": 6.3}, "wavenumbers_cm-1": "78 191 311 406 749 801 1170 1385 1395 2962 3062 3114", "to_the_nearest_spectators_Å": ["H4–O(l) 1.99", "C1–O(l) 2.41", "H3–O(l) 2.76"], "structure_Å": "C1 0.00 0.00 2.24; H2 0.02 1.03 2.61; H3 -0.88 -0.53 2.61; H4 0.92 -0.53 2.48; Ru(s) -0.42 0.25 0.09; O(l) 2.19 -1.26 1.14; O(l) -1.86 1.08 1.14; O(l) -3.13 -1.27 1.18"}, "run_times": ["a search for a fragment's layers with the learned potential PET-MAD (82 atoms): 707 s on 16 vCPUs (AMD EPYC).", "anneals by molecular dynamics, and relaxations with a learned potential, and not DFT (78 atoms): 85 s on one shared H100.", "relaxations with a learned potential, and not DFT, 2 runs (78 to 82 atoms): 1 s each on one shared H100.", "rev-vdW-DF2 relaxation of a slab in our DFT code, 6 runs (78 to 82 atoms): 42 to 227 s each on 16 vCPUs (AMD EPYC, Intel Xeon).", "rev-vdW-DF2 single point on a slab in our DFT code, with a search for lower electronic states, 3 runs (78 to 82 atoms): 23 to 1,357 s each on 16 vCPUs (AMD EPYC, Intel Xeon).", "a search for a fragment's poses with the learned potential PET-MAD (68 atoms): 67 s on 16 vCPUs (AMD EPYC).", "a search for a fragment's poses among spectators with the learned potential PET-MAD (82 atoms): 173 s on 16 vCPUs (Intel Xeon).", "r²SCAN+rVV10 single point on a slab in our DFT code, with a search for lower electronic states, 2 runs (78 to 82 atoms): 111 to 132 s each on 16 vCPUs (AMD EPYC).", "optB88-vdW single point on a slab in our DFT code, with a search for lower electronic states, 2 runs (78 to 82 atoms): 42 to 86 s each on 16 vCPUs (AMD EPYC, Intel Xeon).", "RPBE single point on a slab in our DFT code, with a search for lower electronic states, 2 runs (78 to 82 atoms): 42 to 57 s each on 16 vCPUs (AMD EPYC).", "rev-vdW-DF2 force constants of an adsorbate by finite differences in our DFT code (82 atoms): 440 s on 16 vCPUs (AMD EPYC)."]}